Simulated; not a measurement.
{"series": "Ti(N(CH3)2)2Cl2* + Al(CH3)2* → Ti(N(CH3)2)2Cl* + Al(CH3)2Cl*, on the clean faces of conductors", "what_changes": "the face", "about": "These values are gathered from the members' own records, and the series may have further members that aren't given here. A pair of members is compared in the methods that have both. The methods disagree on it if two put it in opposite orders, each by more than any stated margin, and it's otherwise too close to tell if one is within that margin. Signs are counted likewise. A percentage is null where the mean size is within the margin. Agreement between methods doesn't show that they're right.", "quantities": [{"quantity": "the reaction's energy, in eV", "methods_and_checks": ["Plane-wave PAW DFT. rev-vdW-DF2 made the structures and vibrations, from starts that learned potentials proposed, and r²SCAN+rVV10, optB88-vdW and RPBE are single points on those structures. optB88-vdW is close kin to rev-vdW-DF2, so their agreement shows little, and RPBE has no dispersion, so it binds large fragments too weakly. A star marks what is adsorbed. Each fragment is alone in its cell on a clean face, where a film that grows is crowded and rough. Energies are electronic, with no zero-point energy unless they say so. Against 9 binding energies of H, O and small molecules on Ru, Rh and Ir, derived from measurements, the mean absolute error was 0.33 eV (29% of the mean size) in rev-vdW-DF2, 0.49 (43%) in r²SCAN+rVV10, 0.33 (29%) in optB88-vdW and 0.29 (25%) in RPBE. In rev-vdW-DF2, all of them were too strong. RPBE's error is mostly that of NH₃ and two alkanes, which it binds too weakly or not at all. In rev-vdW-DF2, 7 differences between them of over 0.2 eV (0.61 on average) were 25% off, and 100% had the right sign. So rev-vdW-DF2 missed our pass mark (0.2 eV and 25%, with differences under 50% off and 85% right in sign). Trends between faces are barely tested. No measured case had a halogen, a precursor or a large ligand, or was on Mo or a compound. In all 26 whole reactions that were checked against tabulated enthalpies (of metal halides, carbonyls and RuO₄), all four methods put the way from the gaseous precursor to the film too far uphill, by a mean 1.6 to 1.9 eV a molecule (47% to 57% of the mean size). Their spread doesn't show this error, and how it's shared among the steps is unknown."], "members": [{"member": "Al₃Ti(110)", "rev-vdW-DF2": 0.21, "r²SCAN+rVV10": 0.26, "optB88-vdW": 0.21, "RPBE": 0.01}, {"member": "γ-TiAl(110)", "rev-vdW-DF2": -0.12, "r²SCAN+rVV10": -0.2, "optB88-vdW": -0.11, "RPBE": -0.34}], "agreement": {"margin": 0.05, "all methods but RPBE": {"on_each_member's_sign": {"agree": 2, "disagree": 0}, "on_each_pair's_order": {"agree": 1, "disagree": 0}}, "all methods": {"on_each_member's_sign": {"agree": 1, "disagree": 0, "too_close_to_tell": 1}, "on_each_pair's_order": {"agree": 1, "disagree": 0}}, "r²SCAN+rVV10 against rev-vdW-DF2": {"on_each_member's_sign": {"agree": 2, "disagree": 0}, "on_each_pair's_order": {"agree": 1, "disagree": 0}, "mean_difference": -0.015, "mean_absolute_difference_as_percent_of_the_mean_size": 39.4, "mean_absolute_difference_in_changes_between_members_as_percent_of_their_mean_size": 39.4}, "optB88-vdW against rev-vdW-DF2": {"on_each_member's_sign": {"agree": 2, "disagree": 0}, "on_each_pair's_order": {"agree": 1, "disagree": 0}, "mean_difference": 0.005, "mean_absolute_difference_as_percent_of_the_mean_size": 3.0, "mean_absolute_difference_in_changes_between_members_as_percent_of_their_mean_size": 3.0}, "RPBE against rev-vdW-DF2": {"on_each_member's_sign": {"agree": 1, "disagree": 0, "too_close_to_tell": 1}, "on_each_pair's_order": {"agree": 1, "disagree": 0}, "mean_difference": -0.21, "mean_absolute_difference_as_percent_of_the_mean_size": 127.3, "mean_absolute_difference_in_changes_between_members_as_percent_of_their_mean_size": 6.1}}}, {"quantity": "the barrier, as the rise from the reactants to the highest of them, the top and the products, in eV", "methods_and_checks": ["Plane-wave PAW DFT. rev-vdW-DF2 made the structures and vibrations, from starts that learned potentials proposed, and r²SCAN+rVV10, optB88-vdW and RPBE are single points on those structures. optB88-vdW is close kin to rev-vdW-DF2, so their agreement shows little, and RPBE has no dispersion, so it binds large fragments too weakly. A star marks what is adsorbed. Each fragment is alone in its cell on a clean face, where a film that grows is crowded and rough. Energies are electronic, with no zero-point energy unless they say so. Against 15 barriers of small molecules on Ru, Rh, Ir and NiAl, derived from measurements (three are those of functionals that match molecular beams, one of them RPBE), the mean absolute error was 0.41 eV (46% of the mean size) in rev-vdW-DF2, 0.50 (55%) in r²SCAN+rVV10, 0.35 (39%) in optB88-vdW and 0.16 (18%) in RPBE. On average rev-vdW-DF2 put the 7 from the gas 0.56 eV (77%) too low, the 5 splittings on the surface 0.29 eV (31%) too low and the 3 recombinations 0.28 eV (22%) too high. In rev-vdW-DF2, 29 differences between them of over 0.2 eV (0.87 on average) were 58% off, and 86% had the right sign. So rev-vdW-DF2 missed our pass mark (0.2 eV and 25%, with differences under 50% off and 85% right in sign). RPBE met it. Trends between faces are barely tested. No measured case had a halogen, a precursor or a large ligand, or was on Mo or a silicide. In all 26 whole reactions that were checked against tabulated enthalpies (of metal halides, carbonyls and RuO₄), all four methods put the way from the gaseous precursor to the film too far uphill, by a mean 1.6 to 1.9 eV a molecule (47% to 57% of the mean size). Their spread doesn't show this error, and how it's shared among the steps is unknown."], "members": [{"member": "Al₃Ti(110)", "note": "Further bonds part past its top. The top has a moment in r²SCAN+rVV10 that differs from rev-vdW-DF2's by over 2 μB, so that energy may include the slab's own magnetism.", "rev-vdW-DF2": 0.64, "r²SCAN+rVV10": 0.61, "optB88-vdW": 0.62, "RPBE": 0.7}, {"member": "γ-TiAl(110)", "r²SCAN+rVV10": 0.47, "optB88-vdW": 0.54, "RPBE": 0.71}]}]}